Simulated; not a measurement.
{"formula": "Y3InAl", "space_group": "Cmcm", "property": "relaxed structure and formation energy", "method": {"name": "r²SCAN", "program": "dft", "known_error": "On alloys and other crystals with few anions or none in our tests, it missed measured formation enthalpies by 0.05 eV per atom and volumes by 1.5% on average. Its competing phases and elements may have used any of our builds. Put on one zero, their energies agreed within 0.13 meV per atom in nine of ten, but about one magnetic run in fifty ended in another state."}, "notes": ["DFT took every step of the relaxation. No distortion of lower symmetry was looked for, except any that an order of spins or orbitals brings, so the crystal may be unstable against one.", "The hull is built from a list of measured and predicted phases of these elements, in the same method. Most of those were relaxed by a learned potential and then loosely by DFT, which in a few left the potential's cell as it was.", "In our tests the cohesive energies of 22 transition metals missed by 0.4 eV per atom on average, and a compound carries its elements' errors in proportion.", "The states at the Fermi level are averaged over about 0.1 eV.", "A label such as Y1 counts that element's sites, in the structure's order.", "The formation energy is relative to hcp Y (ferromagnetic in r²SCAN, unlike the real metal; the moments lower that metal by about 40 meV per Y atom), tetragonal In and fcc Al.", "Our list of phases has no other structure of this formula, so none was compared."], "caution": "Some of these results are doubtful; see the notes after them.", "values": {"formation_energy_eV_per_atom": -0.402, "energy_above_hull_meV_per_atom": 99, "cohesive_energy_eV_per_atom": 4.07, "band_gap_eV": 0.0, "states_at_fermi_level_per_eV_per_atom": 0.57, "unenhanced_sommerfeld_coefficient_mJ_per_K2_per_mol_of_atoms": 1.34, "density_g_per_cm3": 5.07, "volume_Å3_per_atom": 26.79, "magnetic_order": "ferromagnetic", "kind_of_order_is_decided_in_this_method": false, "net_moment_μB_per_formula_unit": 0.07, "dimensions_of_bonding": 3, "is_polar": false, "nearest_neighbours_Å": {"Y–Al": 3.2, "Y–In": 3.21}, "neighbours": {"Y1": "2 In at 3.21 Å, 2 Al at 3.21 Å and 8 Y (4 at 3.48 and 4 at 3.70 Å)", "Y2": "4 In at 3.23 Å, 4 Al at 3.23 Å and 4 Y at 3.48 Å [cuboctahedron]", "Y3": "2 Al at 3.20 Å, 2 In at 3.21 Å and 8 Y (4 at 3.48, 2 at 3.70 and 2 at 3.71 Å)", "In": "8 Y (4 at 3.21 and 4 at 3.23 Å) and 4 Al at 3.48 Å [cuboctahedron]", "Al": "8 Y (2 at 3.20, 2 at 3.21 and 4 at 3.23 Å) and 4 In at 3.48 Å [cuboctahedron]"}, "lowest_mixture_of_other_formulas": [{"formula": "Y5InAl2", "space_group": "I4/mcm", "share_of_atoms": 0.64, "formation_energy_eV_per_atom": -0.451, "structure_is_from": "Alexandria"}, {"formula": "Y3In2", "space_group": "I4/mcm", "share_of_atoms": 0.3, "formation_energy_eV_per_atom": -0.592, "structure_is_by_analogy": true}, {"formula": "YAl2", "space_group": "Fd-3m", "share_of_atoms": 0.06, "formation_energy_eV_per_atom": -0.581, "structure_is_from": "the Materials Project"}], "energy_above_that_mixture_meV_per_atom": 99, "lower_form_from_a_second_start": {"space_group": "Cmcm", "cell": {"a": 5.261, "b": 19.366, "c": 5.261}, "sites": [["Y", "4c", 0, 0.0614, 0.25], ["Y", "4c", 0, 0.2499, 0.25], ["Y", "4c", 0, 0.4381, 0.25], ["In", "4c", 0, 0.6544, 0.25], ["Al", "4c", 0, 0.8459, 0.25]]}}, "structure": {"cell": {"a": 4.926, "b": 22.077, "c": 4.926}, "sites": [["Y", "4c", 0, 0.0626, 0.25], ["Y", "4c", 0, 0.25, 0.25], ["Y", "4c", 0, 0.4373, 0.25], ["In", "4c", 0, 0.6556, 0.25], ["Al", "4c", 0, 0.8444, 0.25]], "relaxed_in": "r²SCAN", "before_relaxation": {"source": "a calculated one from the Alexandria database", "space_group": "Cmcm", "cell": {"a": 4.946, "b": 21.93, "c": 4.946}, "sites": [["Y", "4c", 0, 0.0614, 0.25], ["Y", "4c", 0, 0.25, 0.25], ["Y", "4c", 0, 0.4385, 0.25], ["In", "4c", 0, 0.6553, 0.25], ["Al", "4c", 0, 0.8448, 0.25]]}}, "notes_on_the_results": {"notes": ["Started from a learned potential's guess instead, DFT relaxes the crystal into another form, with space group Cmcm and 26.80 Å³ per atom, which is 14 meV per atom lower, and which the energy above the hull doesn't count. That form is ferromagnetic, with moments of up to 0.34 μB within atomic spheres.", "Neighbours in that form: Y1 has 2 Al at 3.18 Å, 2 In at 3.19 Å and 9 Y (4 at 3.55, 1 at 3.65 and 4 at 3.72 Å). Y2 has 4 In at 3.22 Å, 4 Al at 3.22 Å and 6 Y (1 at 3.64, 1 at 3.65 and 4 at 3.72 Å). Y3 has 2 Al at 3.18 Å, 2 In at 3.18 Å and 9 Y at 3.55 to 3.72 Å. In has 8 Y (2 at 3.18, 2 at 3.19 and 4 at 3.22 Å) [cube]. Al has 8 Y (4 at 3.18 and 4 at 3.22 Å) [cube]. The shortest In–Al distance is 3.71 Å.", "The other values and the later notes are of the crystal, and not of that form.", "The magnetic order is undecided, since the lowest states are too close to rank with confidence. DFT often gives a metal weak moments that the real one lacks, so this one's may not be real."]}, "run_times": {"relaxation_and_ground_state": ["The learned potential PET-MAD, first guess at the structure, which DFT may not use (10 atoms): 14 s on 4 vCPUs (Intel Xeon).", "r²SCAN single point, 6 runs (10 atoms): from 13 s (189 k-points, light settings) to 27 s (160 k-points, spin-polarised, light settings) on 4 vCPUs (AMD EPYC), summing to 1.9 min.", "r²SCAN single point, 26 runs (spin-polarised): from 8 s (10 atoms, 189 k-points, light settings) to 44 s (20 atoms, 168 k-points) on 16 vCPUs, summing to 9.0 min.", "r²SCAN relaxation, 5 runs (spin-polarised): from 12 s (10 atoms, 60 k-points, 3 steps) to 40 s (20 atoms, 72 k-points, 5 steps) on 16 vCPUs, summing to 2.4 min.", "r²SCAN single point, 7 runs (spin-polarised, light settings): from 29 s (10 atoms, 189 k-points) to 88 s (20 atoms, 100 k-points) on 16 vCPUs (AMD EPYC), summing to 6.6 min.", "r²SCAN single point with band energies (10 atoms, 360 k-points, bands at 152 k-points, spin-polarised): 27 s on 16 vCPUs (AMD EPYC).", "Together these used 5.1 vCPU-hours."]}}